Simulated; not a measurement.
{"formula": "Hf2Ni3Ga5", "space_group": "Cmc2_1", "property": "relaxed structure and formation energy", "method": {"name": "r²SCAN", "program": "dft", "known_error": "On alloys and other crystals with few anions or none in our tests, it missed measured formation enthalpies by 0.05 eV per atom and volumes by 1.5% on average. Its competing phases and elements may have used any of our builds. Put on one zero, their energies agreed within 0.13 meV per atom in nine of ten, but about one magnetic run in fifty ended in another state."}, "notes": ["A learned potential took the relaxation's first steps, and DFT finished it. No distortion of lower symmetry was looked for, except any that an order of spins or orbitals brings, so the crystal may be unstable against one.", "The values with spin–orbit coupling rest on a further run, with no atom moved. All the others leave it out.", "The hull is built from a list of measured and predicted phases of these elements, in the same method. Most of those were relaxed by a learned potential and then loosely by DFT, which in a few left the potential's cell as it was.", "In our tests the cohesive energies of 22 transition metals missed by 0.4 eV per atom on average, and a compound carries its elements' errors in proportion.", "The states at the Fermi level are averaged over about 0.1 eV.", "A label such as Hf1 counts that element's sites, in the structure's order.", "The formation energy is relative to hcp Hf, ferromagnetic fcc Ni and α-Ga.", "Our list of phases has no other structure of this formula, so none was compared."], "values": {"formation_energy_eV_per_atom": -0.526, "energy_above_hull_meV_per_atom": 27, "cohesive_energy_eV_per_atom": 4.61, "band_gap_eV": 0.0, "states_at_fermi_level_per_eV_per_atom": 0.35, "unenhanced_sommerfeld_coefficient_mJ_per_K2_per_mol_of_atoms": 0.82, "density_g_per_cm3": 9.95, "volume_Å3_per_atom": 14.71, "magnetic_order": "none", "formation_energy_with_spin_orbit_eV_per_atom": -0.525, "band_gap_with_spin_orbit_eV": 0.0, "states_at_fermi_level_with_spin_orbit_per_eV_per_atom": 0.35, "dimensions_of_bonding": 3, "is_polar": true, "nearest_neighbours_Å": {"Ni–Ga": 2.36, "Hf–Ni": 2.62}, "neighbours": {"Hf1": "5 Ni (1 at 2.62, 2 at 2.75 and 2 at 2.92 Å), 8 Ga at 2.80 to 3.08 Å and 2 Hf at 3.31 Å", "Hf2": "6 Ni at 2.82 to 3.33 Å and 10 Ga at 2.85 to 3.19 Å", "Ni1": "6 Ga at 2.40 to 2.61 Å and 3 Hf (1 at 2.62 and 2 at 2.82 Å)", "Ni2": "7 Ga at 2.39 to 2.44 Å and 2 Hf at 3.13 Å", "Ni3": "5 Ga at 2.36 to 2.47 Å and 5 Hf (2 at 2.75, 2 at 2.92 and 1 at 3.29 Å)", "Ga1": "3 Ni (2 at 2.36 and 1 at 2.44 Å), 5 Ga (1 at 2.70, 2 at 3.04 and 2 at 3.05 Å) and 4 Hf (2 at 2.85, 1 at 2.90 and 1 at 2.94 Å)", "Ga2": "4 Ni (1 at 2.40, 2 at 2.43 and 1 at 2.44 Å), 5 Ga (1 at 2.62, 2 at 2.81 and 2 at 3.01 Å) and 3 Hf (2 at 2.87 and 1 at 3.10 Å)", "Ga3": "3 Ni (2 at 2.39 and 1 at 2.40 Å), 4 Ga (1 at 2.62, 1 at 2.70 and 2 at 2.81 Å) and 3 Hf (2 at 2.85 and 1 at 3.03 Å)", "Ga4": "4 Ni (1 at 2.42, 1 at 2.45 and 2 at 2.61 Å), 5 Ga (1 at 2.66, 2 at 3.01 and 2 at 3.04 Å) and 3 Hf (2 at 3.08 and 1 at 3.19 Å)", "Ga5": "4 Ni (3 at 2.42 and 1 at 2.47 Å), 1 Ga at 2.66 Å and 5 Hf (2 at 2.80 and 3 at 2.97 Å)"}, "shortest_distances_of_other_pairs_Å": {"Ni–Ni": 3.77}, "lowest_mixture_of_other_formulas": [{"formula": "HfNiGa2", "space_group": "I4mm", "share_of_atoms": 0.6, "formation_energy_eV_per_atom": -0.576, "structure_is_from": "the Materials Project"}, {"formula": "Ni2Ga3", "space_group": "P-3m1", "share_of_atoms": 0.25, "formation_energy_eV_per_atom": -0.426, "structure_is_from": "the Materials Project"}, {"formula": "HfNiGa", "space_group": "P-62m", "share_of_atoms": 0.15, "formation_energy_eV_per_atom": -0.672, "structure_is_from": "the Materials Project"}], "energy_above_that_mixture_meV_per_atom": 27}, "structure": {"cell": {"a": 3.981, "b": 23.329, "c": 6.337}, "sites": [["Hf", "4a", 0, 0.0204, 0], ["Hf", "4a", 0, 0.3279, 0.0322], ["Ni", "4a", 0, 0.107, 0.7379], ["Ni", "4a", 0, 0.2758, 0.5429], ["Ni", "4a", 0, 0.4512, 0.7804], ["Ga", "4a", 0, 0.0994, 0.3534], ["Ga", "4a", 0, 0.2067, 0.8329], ["Ga", "4a", 0, 0.2116, 0.2462], ["Ga", "4a", 0, 0.379, 0.4998], ["Ga", "4a", 0, 0.4495, 0.1702]], "relaxed_in": "r²SCAN", "before_relaxation": {"source": "a calculated one from the Alexandria database", "space_group": "Cmc2_1", "cell": {"a": 4.013, "b": 23.582, "c": 6.41}, "sites": [["Hf", "4a", 0, 0.0205, 0], ["Hf", "4a", 0, 0.328, 0.037], ["Ni", "4a", 0, 0.1072, 0.7395], ["Ni", "4a", 0, 0.2756, 0.5448], ["Ni", "4a", 0, 0.4519, 0.7823], ["Ga", "4a", 0, 0.0994, 0.3542], ["Ga", "4a", 0, 0.2068, 0.8344], ["Ga", "4a", 0, 0.2108, 0.2499], ["Ga", "4a", 0, 0.3792, 0.5041], ["Ga", "4a", 0, 0.4496, 0.1709]]}}, "notes_on_the_results": {"notes": ["The relaxed crystal is itself among the listed phases, one from Alexandria.", "No lower state came from starting with parallel spins."]}, "run_times": {"relaxation_and_ground_state": ["The learned potential PET-OMat, first guess at the structure, which DFT may not use (20 atoms): 8 s on 4 vCPUs (Intel Xeon).", "r²SCAN single point, 5 runs (20 atoms): from 30 s (120 k-points, light settings) to 2.0 min (360 k-points) on 4 vCPUs, summing to 7.0 min.", "r²SCAN relaxation (20 atoms, 120 k-points, 5 steps): 71 s on 4 vCPUs (AMD EPYC 9R45).", "r²SCAN single point with band energies (20 atoms, 144 k-points, bands at 186 k-points): 4.7 min on 4 vCPUs (Intel Xeon 6975P-C).", "r²SCAN single point with density of states (20 atoms, 100 k-points, 800-point k-mesh for the density of states): 3.4 min on 4 vCPUs (Intel Xeon 6975P-C).", "r²SCAN+SOC single point with density of states (20 atoms, 100 k-points, 800-point k-mesh for the density of states): 2.7 min on 16 vCPUs (AMD EPYC).", "Together these used 1.8 vCPU-hours."]}}